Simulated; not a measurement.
{"series": "Capture at the (+2/+1) level of S_N in wurtzite GaN, alone and with a neighbouring defect", "what_changes": "the neighbour", "about": "These values are gathered from the members' own records, and the series may have further members that aren't given here. A pair of members is compared in the methods that have both. The methods disagree on it if two put it in opposite orders, each by more than any stated margin, and it's otherwise too close to tell if one is within that margin. Signs are counted likewise. A percentage is null where the mean size is within the margin. Agreement between methods doesn't show that they're right.", "quantities": [{"quantity": "the level above the valence band, in eV", "methods_and_checks": ["DFT, in supercells of 120 to 224 sites, with the screened hybrid HSE06, r²SCAN with 1/ε∞ of exact exchange (DD-r²SCAN), the middle-range hybrid HISS and plain r²SCAN. Each has its own band edges and its own curves, along the line between the two charges' minima. A small v is a vacancy. HSE06's levels passed their lab check, missing 55 measured ones, mostly in Si, Ge and GaN, by 0.13 eV on average (10% of the gap), while HISS's and r²SCAN's failed it. HSE06's differences within a host missed by 0.14 eV, nearly their own mean size, its only three in oxides were about 0.4 eV too shallow, and no gate oxide or silicon nitride was checked."], "members": [{"member": "S_N–v_N", "note": "Its own record has further notes.", "HSE06": 2.39, "DD-r²SCAN": 2.58, "HISS": 2.88, "r²SCAN": 1.74}, {"member": "S_N–H_i", "note": "+1 is never the stable charge. Its own record has further notes.", "HSE06": 2.96, "DD-r²SCAN": 3.13, "HISS": 3.39}, {"member": "S_N–N_i", "note": "Its own record has further notes. At the charge +2 the two parts aren't bonded to each other, but lie on opposite sides of one Ga. At the charge +1 the two parts aren't bonded to each other, but lie on opposite sides of one Ga. Its +2 is a form that was reached from a neighbouring charge, 0.19 eV (6% of the gap) under its start, and other members may have such a form uncounted.", "HSE06": 1.08, "DD-r²SCAN": 1.34, "r²SCAN": 0.59}, {"member": "F_N–S_N", "note": "+2 is never the stable charge. Its own record has further notes.", "HSE06": 1.56, "DD-r²SCAN": 1.81, "HISS": 1.97}, {"member": "Mn_Ga–S_N", "note": "Its own record has further notes.", "HSE06": 0.31, "DD-r²SCAN": 0.47, "HISS": 0.3, "r²SCAN": 0.25}, {"member": "As_N–S_N", "note": "Its own record has further notes. It's outside the gap in r²SCAN.", "HSE06": 0.18, "DD-r²SCAN": 0.37}]}, {"quantity": "the mean of the two charges' relaxation energies, in eV", "methods_and_checks": ["DFT, in supercells of 120 to 224 sites, with the screened hybrid HSE06, r²SCAN with 1/ε∞ of exact exchange (DD-r²SCAN), the middle-range hybrid HISS and plain r²SCAN. Each has its own band edges and its own curves, along the line between the two charges' minima. A small v is a vacancy. These missed their lab check: 20 in HSE06, mostly in GaN, were too large by 0.17 eV on average (53% of their mean), as an offset and not a factor, though changes within a host were good to 28%."], "members": [{"member": "S_N–v_N", "note": "Its own record has further notes.", "HSE06": 0.74, "DD-r²SCAN": 0.77, "r²SCAN": 0.68}, {"member": "S_N–H_i", "note": "+1 is never the stable charge. Its own record has further notes. HSE06's, DD-r²SCAN's, HISS's and r²SCAN's rest on an extended curve.", "HSE06": 0.89, "DD-r²SCAN": 0.96, "HISS": 1.01, "r²SCAN": 0.81}, {"member": "S_N–N_i", "note": "Its own record has further notes. At the charge +2 the two parts aren't bonded to each other, but lie on opposite sides of one Ga. At the charge +1 the two parts aren't bonded to each other, but lie on opposite sides of one Ga. Its +2 is a form that was reached from a neighbouring charge, 0.19 eV (6% of the gap) under its start, and other members may have such a form uncounted.", "HSE06": 1.04, "DD-r²SCAN": 1.08, "HISS": 1.18, "r²SCAN": 0.92}, {"member": "F_N–S_N", "note": "+2 is never the stable charge. Its own record has further notes.", "HSE06": 1.05, "HISS": 1.2, "r²SCAN": 0.97}, {"member": "Mn_Ga–S_N", "note": "Its own record has further notes.", "HSE06": 0.57, "DD-r²SCAN": 0.56, "HISS": 0.56, "r²SCAN": 0.52}, {"member": "As_N–S_N", "note": "Its own record has further notes. r²SCAN's rests on an extended curve.", "HSE06": 0.48, "DD-r²SCAN": 0.49, "HISS": 0.57, "r²SCAN": 0.35}]}, {"quantity": "the classical barrier to capturing an electron, in eV, where the level is in the gap and the curves give one under 2.5", "methods_and_checks": ["DFT, in supercells of 120 to 224 sites, with the screened hybrid HSE06, r²SCAN with 1/ε∞ of exact exchange (DD-r²SCAN), the middle-range hybrid HISS and plain r²SCAN. Each has its own band edges and its own curves, along the line between the two charges' minima. A small v is a vacancy. These missed their lab check: half of 16 in HSE06 were 0.12 to 2.3 eV where the measured activation energy is under 0.09, so a high one doesn't show that the real capture is slow."], "members": [{"member": "S_N–v_N", "note": "Its own record has further notes. HSE06's, DD-r²SCAN's and HISS's rest on an extended curve.", "HSE06": 0.01, "DD-r²SCAN": 0.05, "HISS": 0.05, "r²SCAN": 0.0}, {"member": "S_N–H_i", "note": "+1 is never the stable charge. Its own record has further notes. HSE06's, DD-r²SCAN's, HISS's and r²SCAN's rest on an extended curve.", "DD-r²SCAN": 0.04, "HISS": 0.03}, {"member": "S_N–N_i", "note": "Its own record has further notes. At the charge +2 the two parts aren't bonded to each other, but lie on opposite sides of one Ga. At the charge +1 the two parts aren't bonded to each other, but lie on opposite sides of one Ga. Its +2 is a form that was reached from a neighbouring charge, 0.19 eV (6% of the gap) under its start, and other members may have such a form uncounted."}, {"member": "F_N–S_N", "note": "+2 is never the stable charge. Its own record has further notes. DD-r²SCAN's and HISS's rest on an extended curve.", "r²SCAN": 0.04}, {"member": "Mn_Ga–S_N", "note": "Its own record has further notes. HSE06's and r²SCAN's rest on an extended curve."}, {"member": "As_N–S_N", "note": "Its own record has further notes."}]}, {"quantity": "the classical barrier to capturing a hole, in eV, where the level is in the gap and the curves give one under 2.5", "methods_and_checks": ["DFT, in supercells of 120 to 224 sites, with the screened hybrid HSE06, r²SCAN with 1/ε∞ of exact exchange (DD-r²SCAN), the middle-range hybrid HISS and plain r²SCAN. Each has its own band edges and its own curves, along the line between the two charges' minima. A small v is a vacancy. These missed their lab check: half of 16 in HSE06 were 0.12 to 2.3 eV where the measured activation energy is under 0.09, so a high one doesn't show that the real capture is slow."], "members": [{"member": "S_N–v_N", "note": "Its own record has further notes."}, {"member": "S_N–H_i", "note": "+1 is never the stable charge. Its own record has further notes."}, {"member": "S_N–N_i", "note": "Its own record has further notes. At the charge +2 the two parts aren't bonded to each other, but lie on opposite sides of one Ga. At the charge +1 the two parts aren't bonded to each other, but lie on opposite sides of one Ga. Its +2 is a form that was reached from a neighbouring charge, 0.19 eV (6% of the gap) under its start, and other members may have such a form uncounted.", "HSE06": 0.0, "DD-r²SCAN": 0.04, "HISS": 0.03, "r²SCAN": 0.02}, {"member": "F_N–S_N", "note": "+2 is never the stable charge. Its own record has further notes. r²SCAN's rests on an extended curve.", "r²SCAN": 0.0}, {"member": "Mn_Ga–S_N", "note": "Its own record has further notes.", "HSE06": 0.03, "DD-r²SCAN": 0.0, "HISS": 0.03, "r²SCAN": 0.03}, {"member": "As_N–S_N", "note": "Its own record has further notes.", "HSE06": 0.04, "DD-r²SCAN": 0.0, "HISS": 0.01}]}]}